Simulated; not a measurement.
{"formula": "Rb3MnO3", "space_group": "P2_1/c", "property": "altermagnetism and spin splitting", "method": {"name": "r²SCAN+U (U = 1.7 eV on Mn)", "program": "dft", "known_error": "Its classing of a given order agreed with a second analysis for all 137 antiferromagnets in our tests, so it is as sure as the calculated order and structure."}, "notes": ["These values belong to the calculated collinear order, which may well not be the real one, and another order would have others.", "The remaining notes are on the crystal's structure and ground state.", "In our tests on oxides, the gap in r²SCAN with a U missed measured ones by 0.5 eV on average, and was about as often too wide as too narrow.", "r²SCAN+U can choose the wrong magnetic order, or give one to a crystal that really has none."], "structure": {"cell": {"a": 6.911, "b": 11.839, "c": 7.042, "beta": 98.7}, "sites": [["Rb", "4e", 0.0083, 0.2251, 0.0717], ["Rb", "4e", 0.3432, 0.512, 0.6436], ["Rb", "4e", 0.469, 0.2094, 0.4967], ["Mn", "4e", 0.156, 0.5035, 0.1552], ["O", "4e", 0.1031, 0.0713, 0.4062], ["O", "4e", 0.2693, 0.1164, 0.802], ["O", "4e", 0.2998, 0.6246, 0.2711]], "relaxed_in": "r²SCAN+U (U = 1.7 eV on Mn)", "starting_structure": "a calculated one from the Materials Project"}, "values": {"is_altermagnet": false, "largest_spin_moment_within_a_sphere_μB": 3.12, "best_other_order_less_best_altermagnet_meV_per_magnetic_atom": -27}, "ground_state": {"method": "r²SCAN+U", "program": "dft", "energy_above_hull_meV_per_atom": 0, "magnetic_order": "antiferromagnetic"}, "notes_on_the_results": {"notes": ["In the calculated order, spins are opposed in all of the Mn–Mn pairs at 2.83 Å. The real crystal's pattern can be another.", "It isn't an altermagnet, since an inversion takes one spin's atoms to the other's, which makes the two spins' bands the same at every k-point. Of the orders that were searched, the best altermagnet lies 27 meV per Mn higher. That compares the best order of each sort on the structure and k-points of the search's rougher runs, and so leaves out what each gains by relaxing."]}}